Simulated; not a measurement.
{"series": "SiCl2OH* → SiCl2* + OH*, on the clean faces of conductors", "what_changes": "the face", "about": "These values are gathered from the members' own records, and the series may have further members that aren't given here. A pair of members is compared in the methods that have both. The methods disagree on it if two put it in opposite orders, each by more than any stated margin, and it's otherwise too close to tell if one is within that margin. Signs are counted likewise. A percentage is null where the mean size is within the margin. Agreement between methods doesn't show that they're right.", "quantities": [{"quantity": "the reaction's energy, in eV", "methods_and_checks": ["Plane-wave PAW DFT. rev-vdW-DF2 made the structures and vibrations, from starts that learned potentials proposed, and r²SCAN+rVV10, optB88-vdW and RPBE are single points on those structures. optB88-vdW is close kin to rev-vdW-DF2, so their agreement shows little, and RPBE has no dispersion, so it binds large fragments too weakly. A star marks what is adsorbed. Each fragment is alone in its cell on a clean face, where a film that grows is crowded and rough. Energies are electronic, with no zero-point energy unless they say so. Against 9 binding energies of H, O and small molecules on Ru, Rh and Ir, derived from measurements, the mean absolute error was 0.33 eV (29% of the mean size) in rev-vdW-DF2, 0.49 (43%) in r²SCAN+rVV10, 0.33 (29%) in optB88-vdW and 0.29 (25%) in RPBE. In rev-vdW-DF2, all of them were too strong. RPBE's error is mostly that of NH₃ and two alkanes, which it binds too weakly or not at all. In rev-vdW-DF2, 7 differences between them of over 0.2 eV (0.61 on average) were 25% off, and 100% had the right sign. So rev-vdW-DF2 missed our pass mark (0.2 eV and 25%, with differences under 50% off and 85% right in sign). Trends between faces are barely tested. No measured case had a halogen, a precursor or a large ligand, or was on Mo or a compound."], "members": [{"member": "CsCl-type RuSi(110)", "rev-vdW-DF2": 0.78, "r²SCAN+rVV10": 0.93, "optB88-vdW": 0.69, "RPBE": 0.65}, {"member": "Mo₃Si(110)", "rev-vdW-DF2": 0.36, "r²SCAN+rVV10": 0.37, "optB88-vdW": 0.4, "RPBE": 0.3}, {"member": "Mo₅Si₃(110)", "rev-vdW-DF2": 0.04, "r²SCAN+rVV10": 0.08, "optB88-vdW": 0.04, "RPBE": 0.0}, {"member": "hexagonal MoSi₂(10-11)", "rev-vdW-DF2": -0.11, "r²SCAN+rVV10": -0.16, "optB88-vdW": -0.17, "RPBE": -0.08}, {"member": "tetragonal MoSi₂(110)", "rev-vdW-DF2": 0.41, "r²SCAN+rVV10": 0.23, "optB88-vdW": 0.43, "RPBE": 0.3}, {"member": "tetragonal MoSi₂(112)", "rev-vdW-DF2": -0.13, "r²SCAN+rVV10": -0.15, "optB88-vdW": -0.17, "RPBE": -0.31}, {"member": "tetragonal WSi₂(112)", "rev-vdW-DF2": -0.19, "r²SCAN+rVV10": -0.21, "optB88-vdW": -0.22, "RPBE": -0.35}], "agreement": {"margin": 0.05, "all methods but RPBE": {"on_each_member's_sign": {"agree": 6, "disagree": 0, "too_close_to_tell": 1}, "on_each_pair's_order": {"agree": 17, "disagree": 0, "too_close_to_tell": 4}}, "all methods": {"on_each_member's_sign": {"agree": 6, "disagree": 0, "too_close_to_tell": 1}, "on_each_pair's_order": {"agree": 17, "disagree": 0, "too_close_to_tell": 4}}, "r²SCAN+rVV10 against rev-vdW-DF2": {"on_each_member's_sign": {"agree": 6, "disagree": 0, "too_close_to_tell": 1}, "on_each_pair's_order": {"agree": 18, "disagree": 0, "too_close_to_tell": 3}, "mean_difference": -0.01, "mean_absolute_difference_as_percent_of_the_mean_size": 23.3, "mean_absolute_difference_in_changes_between_members_as_percent_of_their_mean_size": 26.9}, "optB88-vdW against rev-vdW-DF2": {"on_each_member's_sign": {"agree": 6, "disagree": 0, "too_close_to_tell": 1}, "on_each_pair's_order": {"agree": 17, "disagree": 0, "too_close_to_tell": 4}, "mean_difference": -0.0229, "mean_absolute_difference_as_percent_of_the_mean_size": 13.9, "mean_absolute_difference_in_changes_between_members_as_percent_of_their_mean_size": 13.2}, "RPBE against rev-vdW-DF2": {"on_each_member's_sign": {"agree": 6, "disagree": 0, "too_close_to_tell": 1}, "on_each_pair's_order": {"agree": 18, "disagree": 0, "too_close_to_tell": 3}, "mean_difference": -0.0929, "mean_absolute_difference_as_percent_of_the_mean_size": 35.1, "mean_absolute_difference_in_changes_between_members_as_percent_of_their_mean_size": 21.1}}}, {"quantity": "the barrier, as the rise from the reactants to the highest of them, the top and the products, in eV", "methods_and_checks": ["Plane-wave PAW DFT. rev-vdW-DF2 made the structures and vibrations, from starts that learned potentials proposed, and r²SCAN+rVV10, optB88-vdW and RPBE are single points on those structures. optB88-vdW is close kin to rev-vdW-DF2, so their agreement shows little, and RPBE has no dispersion, so it binds large fragments too weakly. A star marks what is adsorbed. Each fragment is alone in its cell on a clean face, where a film that grows is crowded and rough. Energies are electronic, with no zero-point energy unless they say so. Against 15 barriers of small molecules on Ru, Rh, Ir and NiAl, derived from measurements (three are those of functionals that match molecular beams, one of them RPBE), the mean absolute error was 0.41 eV (46% of the mean size) in rev-vdW-DF2, 0.50 (55%) in r²SCAN+rVV10, 0.35 (39%) in optB88-vdW and 0.16 (18%) in RPBE. On average rev-vdW-DF2 put the 7 from the gas 0.56 eV (77%) too low, the 5 splittings on the surface 0.29 eV (31%) too low and the 3 recombinations 0.28 eV (22%) too high. In rev-vdW-DF2, 29 differences between them of over 0.2 eV (0.87 on average) were 58% off, and 86% had the right sign. So rev-vdW-DF2 missed our pass mark (0.2 eV and 25%, with differences under 50% off and 85% right in sign). RPBE met it. Trends between faces are barely tested. No measured case had a halogen, a precursor or a large ligand, or was on Mo or a silicide."], "members": [{"member": "CsCl-type RuSi(110)", "rev-vdW-DF2": 1.02, "r²SCAN+rVV10": 1.15, "optB88-vdW": 0.91, "RPBE": 0.95}, {"member": "Mo₃Si(110)", "rev-vdW-DF2": 0.61, "r²SCAN+rVV10": 0.64, "optB88-vdW": 0.67, "RPBE": 0.66}, {"member": "Mo₅Si₃(110)", "rev-vdW-DF2": 0.56, "r²SCAN+rVV10": 0.63, "optB88-vdW": 0.59, "RPBE": 0.44}, {"member": "hexagonal MoSi₂(10-11)", "rev-vdW-DF2": 0.17, "r²SCAN+rVV10": 0.2, "optB88-vdW": 0.15, "RPBE": 0.16}, {"member": "tetragonal MoSi₂(110)", "rev-vdW-DF2": 0.66, "r²SCAN+rVV10": 0.61, "optB88-vdW": 0.64, "RPBE": 0.49}, {"member": "tetragonal MoSi₂(112)", "rev-vdW-DF2": 0.06, "r²SCAN+rVV10": 0.14, "optB88-vdW": 0.05, "RPBE": 0.02}, {"member": "tetragonal WSi₂(112)", "note": "On the lowest proposed path DFT found no saddle, and its start relaxed straight to the products.", "rev-vdW-DF2": 0.0, "r²SCAN+rVV10": 0.04, "optB88-vdW": 0.0, "RPBE": 0.0}], "agreement": {"margin": 0.05, "all methods but RPBE": {"on_each_member's_sign": {"agree": 5, "disagree": 0, "too_close_to_tell": 2}, "on_each_pair's_order": {"agree": 17, "disagree": 0, "too_close_to_tell": 4}}, "all methods": {"on_each_member's_sign": {"agree": 5, "disagree": 0, "too_close_to_tell": 2}, "on_each_pair's_order": {"agree": 17, "disagree": 0, "too_close_to_tell": 4}}, "r²SCAN+rVV10 against rev-vdW-DF2": {"on_each_member's_sign": {"agree": 6, "disagree": 0, "too_close_to_tell": 1}, "on_each_pair's_order": {"agree": 18, "disagree": 0, "too_close_to_tell": 3}, "mean_difference": 0.0471, "mean_absolute_difference_as_percent_of_the_mean_size": 14.0, "mean_absolute_difference_in_changes_between_members_as_percent_of_their_mean_size": 14.5}, "optB88-vdW against rev-vdW-DF2": {"on_each_member's_sign": {"agree": 5, "disagree": 0, "too_close_to_tell": 2}, "on_each_pair's_order": {"agree": 17, "disagree": 0, "too_close_to_tell": 4}, "mean_difference": -0.01, "mean_absolute_difference_as_percent_of_the_mean_size": 8.1, "mean_absolute_difference_in_changes_between_members_as_percent_of_their_mean_size": 13.4}, "RPBE against rev-vdW-DF2": {"on_each_member's_sign": {"agree": 5, "disagree": 0, "too_close_to_tell": 2}, "on_each_pair's_order": {"agree": 17, "disagree": 0, "too_close_to_tell": 4}, "mean_difference": -0.0514, "mean_absolute_difference_as_percent_of_the_mean_size": 14.9, "mean_absolute_difference_in_changes_between_members_as_percent_of_their_mean_size": 20.4}}}]}